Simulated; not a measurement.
{"property": "how strain changes a hop's barrier", "host": "wurtzite ZnO", "formula": "ZnO", "defect": "F on a site of O paired with a vacancy of O", "symbol": "F_O–v_O", "method": "Plane-wave PAW DFT, in a supercell of 140 sites with one k-point away from Γ, Gaussian smearing of 0.01 eV and no symmetry, at 0 K and without vibrations, dispersion or spin–orbit coupling. The starts are the lowest form and the highest saddle of the lowest path for long-range travel that a search with elastic bands had found in r²SCAN, without strain and with an older build. That path keeps the vacancy within 4.6 Å of the guest. r²SCAN relaxed the atoms to 0.005 eV/Å without strain, and to 0.01 at each strain of the series. The saddle, to twice those forces, came from a minimum-mode search that tested its curvature and order once but not its ends, and was mostly followed by relaxations across that mode and our own Newton steps along it. HSE06 and PBEsol each moved the atoms again, without strain. Each method has its own lattice and elastic constants, and its cutoff's middle is 570 eV in r²SCAN, 510 eV in HSE06 and 510 eV in PBEsol. Each relaxed cell was searched for lower electronic states. A strained one starts from the unstrained structure and magnetic order, so another form may come lower under strain. Dipoles come from the stress less the perfect supercell's, averaged over the defect's own symmetry. Charged formation energies have Kumagai and Oba's correction, with r²SCAN's static permittivity and its slope in the strain. Their dipoles take the band edge's own slope, in place of the program's estimated offset. A barrier is a plain difference of energies.", "known_error": "This kind missed its check against measurements. The main methods missed five measured migration volumes, all small, by 93% of their mean size on average. Only one was in a host with a gap, germanium, where r²SCAN has the right sign but over twice the size. No saddle's anisotropy was checked. A migration volume can depend on the supercell's size, mostly in oxides and Ge. In r²SCAN a larger supercell changed 13 of 77 migration volumes by over 10% and 0.5 Å³, with a median of 19% among those. Ten of them were among the 32 in oxides, and two among the five in Ge.", "definitions": "Strain and stress are positive in tension. The conventional cell's a lies along x and its b in the plane of x and y, and tensors are listed as xx, yy, zz, yz, xz and xy. The elastic dipole is minus the formation energy's slope in the strain, with the atoms' chemical potentials fixed. The relaxation volume is that energy's slope in the pressure, where 1 Å³ is 6.24 meV/GPa. It's the crystal's change of volume at a fixed number of sites. An atom's listed neighbours are only its nearest, and may leave out bonds that are over about a tenth longer. So these volumes and the series leave out the new site that a vacancy's atom may take elsewhere, which its formation volume and enthalpy would include. A charged defect's values depend on where its electrons go, and have the Fermi level tied to the valence band's top unless they name the conduction band. Where a strain splits either edge, dipoles and slopes take its mean. The barrier is the saddle's energy over the lowest form's, which needn't lie beside it, and leaves out the defect's formation. The migration dipole is the saddle's less the mean over the lowest form's orientations, and a positive migration volume means that pressure raises the barrier. Under biaxial strain the crystal is a film on the named plane with a free face, and under uniaxial stress a bar along the named direction with free sides, both by linear elasticity. Slopes are for the printed orientation under each equivalent plane or direction. The series takes at each sign the one that lowers the energy most, as if the defect could turn, and does so for the form and the saddle separately, so it gives the easiest copy of this hop, which needn't be enough for long-range travel. The barrier's slopes hold only while a strain splits the lowest form's orientations by less than kT.", "notes": ["Another saddle on the path lay within 0.15 eV of this one, and could become the highest under strain.", "Another form lay within 0.15 eV of the lowest, and could fall below it under strain.", "This charge needn't be the stable one at a given Fermi level.", "Without strain, one such path runs only within one plane, or any equivalent one, and the search found none as low that spreads further.", "The series has no value for the saddle at a biaxial strain of -2%, since its run didn't finish."], "host_crystal": {"space_group": "P6_3mc", "a_b_c_Å": {"r²SCAN": [3.236, 3.236, 5.211], "HSE06": [3.249, 3.249, 5.221], "PBEsol": [3.23, 3.23, 5.213]}, "volume_per_atom_Å3": {"r²SCAN": 11.81, "HSE06": 11.94, "PBEsol": 11.77}, "bulk_modulus_GPa": {"r²SCAN": 150, "HSE06": 145, "PBEsol": 145}, "elastic_constants_in_r²SCAN_GPa": {"C11": 210, "C12": 130, "C13": 113, "C33": 222, "C44": 38, "C66": 40}, "band_gap_eV": {"r²SCAN": 1.26, "HSE06": 2.52, "PBEsol": 0.72}, "gap_under_pressure_meV_per_GPa": {"r²SCAN": 10.3, "HSE06": 16.1, "PBEsol": 9.9}}, "lowest_form": {"charge": 1, "net_spin_μB": 0, "structure_in_r²SCAN": {"point_group_within_0.1_Å": "1", "in_words": "One F has 4 Zn at 2.14 to 2.28 Å, and lies on a site of O, which in the perfect crystal has 4 neighbours at a mean 1.97 Å. A site of O, which in the perfect crystal has 4 neighbours at a mean 1.97 Å, is empty, with 1 Zn at 1.57 Å and 3 Zn at 1.75 to 1.85 Å from its middle. The host's other largest moves are Zn by 0.44 Å.", "nearest_atoms_Å": ["F -1.61 0.00 0.00", "Zn 0.42 -0.86 0.57", "Zn 1.60 1.65 0.57", "Zn 1.61 -0.01 -1.76", "Zn 3.14 -0.87 0.58", "Zn -1.63 2.03 0.68", "Zn -3.38 -1.02 0.68", "Zn -1.63 0.00 -2.18"]}, "Bader_charges_and_volumes_in_r²SCAN": "F -0.81 e and 13.2 Å³; the perfect host's O -1.29 e and 13.1 Å³; the perfect host's Zn +1.29 e and 10.5 Å³", "elastic_dipole_eV": {"r²SCAN": [-2.5, -3.9, -4.7, 0.0, 0.7, -0.7], "HSE06": [-0.6, -1.8, -2.7, 0.0, 0.7, -0.7], "PBEsol": [-2.6, -4.1, -5.0, 0.0, 0.7, -0.6]}, "relaxation_volume_Å3": {"r²SCAN": -4.0, "HSE06": -1.9, "PBEsol": -4.3}, "relaxation_volume_with_the_Fermi_level_at_the_conduction_band_Å3": {"r²SCAN": -2.3, "HSE06": 0.7, "PBEsol": -2.7}}, "saddle": {"charge": 1, "net_spin_μB": 0, "structure_in_r²SCAN": {"point_group_within_0.1_Å": "1", "in_words": "One F has 2 Zn at 2.02 to 2.04 Å, 1 Zn at 2.23 Å and 1 Zn at 2.42 Å, and lies 0.34 Å from a site of O, which in the perfect crystal has 4 neighbours at a mean 1.97 Å. One O lies between the sites, with 3 Zn at 1.87 to 2.02 Å. A site of O, which in the perfect crystal has 4 neighbours at a mean 1.97 Å, is empty, with 4 Zn at 1.65 to 1.83 Å from its middle. A site of O, which in the perfect crystal has 4 neighbours at a mean 1.97 Å, is empty, with 1 Zn at 2.04 Å and 3 Zn at 2.28 to 2.44 Å from its middle. The host's other largest moves are Zn by 0.46 Å, Zn by 0.39 Å, Zn by 0.34 Å and Zn by 0.31 Å.", "nearest_atoms_Å": ["O 0.31 -0.13 -0.21", "F -1.90 0.39 1.07", "Zn -1.36 0.24 -1.28", "Zn 0.01 -2.26 -1.08", "Zn -0.04 -0.63 -3.54", "Zn 1.57 0.31 -1.56", "Zn -0.01 -0.71 1.53", "Zn -3.50 -0.72 1.59", "Zn -1.67 2.36 1.55", "Zn 1.59 2.51 1.57", "Zn 3.54 -0.80 1.61"]}, "Bader_charges_and_volumes_in_r²SCAN": "F -0.81 e and 12.5 Å³; O -1.25 e and 14.0 Å³", "elastic_dipole_eV": {"r²SCAN": [8.0, 6.1, 8.4, -1.9, -2.5, 0.5], "HSE06": [8.7, 7.6, 10.2, -2.0, -2.6, 0.6], "PBEsol": [8.2, 6.2, 7.0, -1.2, -2.2, 0.3]}, "relaxation_volume_Å3": {"r²SCAN": 8.0, "HSE06": 9.8, "PBEsol": 7.9}, "relaxation_volume_with_the_Fermi_level_at_the_conduction_band_Å3": {"r²SCAN": 9.7, "HSE06": 12.4, "PBEsol": 9.5}}, "hop": {"largest_moves_between_its_ends": "O by (-1.6, -0.9, -2.5) Å", "barrier_eV": {"r²SCAN": 2.36, "HSE06": 2.43, "PBEsol": 2.06}, "migration_dipole_eV": {"r²SCAN": [11.2, 9.3, 13.1, -1.9, -2.5, 0.5], "HSE06": [9.9, 8.8, 13.0, -2.0, -2.6, 0.6], "PBEsol": [11.5, 9.5, 12.0, -1.2, -2.2, 0.3]}, "migration_volume_Å3": {"r²SCAN": 12.0, "HSE06": 11.7, "PBEsol": 12.1}, "slopes_of_the_barrier": {"meV_per_%_of_biaxial_strain": {"(0 0 1)": {"r²SCAN": -72, "HSE06": -63, "PBEsol": -90}}, "meV_per_%_of_strain_under_uniaxial_stress": {"[1 0 0]": {"r²SCAN": -33, "HSE06": -26, "PBEsol": -39}, "[1 1 0]": {"r²SCAN": -19, "HSE06": -21, "PBEsol": -20}, "[0 1 0]": {"r²SCAN": -5, "HSE06": -6, "PBEsol": -12}}}, "classical_rates_with_an_assumed_prefactor_of_1e13_per_s": {"at_400_°C": {"log10_of_hops_per_s": {"r²SCAN": -4.7, "HSE06": -5.2, "PBEsol": -2.4}, "factor_at_1_GPa_of_pressure": {"r²SCAN": 0.28, "HSE06": 0.28, "PBEsol": 0.27}, "range_of_the_methods_in_decades": 2.8}}}, "agreement_of_the_methods": "Each of the defect's volumes and slopes has 3 methods. Of the 9 that aren't close to zero, they differ on the sign of 1 (the volume of the lowest form at the conduction band), and their range is a median 30% of the largest size.", "series_in_r²SCAN": {"hydrostatic_pressure": {"volume_change_%": [-1.5, 0.0, 1.5], "pressure_GPa": [2.33, 0.0, -2.17], "lowest_form": {"mean_distance_from_F_to_its_4_nearest_Zn_Å": [2.174, 2.19, 2.208], "mean_distance_from_an_empty_site_of_O_to_its_neighbours_Å": [1.703, 1.734, 1.768]}, "saddle": {"mean_distance_from_F_to_its_3_nearest_Zn_Å": [2.096, 2.099, 2.107], "mean_distance_from_an_empty_site_of_O_to_its_neighbours_less_any_that_has_left_its_site_Å": [2.018, 2.024, 2.049]}, "barrier_eV": [2.541, 2.363, 2.198]}, "biaxial_strain_on_(0 0 1)": {"strain_%": [-2.0, -1.0, 0.0, 1.0, 2.0], "stress_GPa": [-4.6, -2.27, 0.0, 2.19, 4.27], "volume_change_per_unit_strain": 0.98, "lowest_form": {"mean_distance_from_F_to_its_4_nearest_Zn_Å": [2.167, 2.178, 2.19, 2.204, 2.22], "mean_distance_from_an_empty_site_of_O_to_its_neighbours_Å": [1.701, 1.716, 1.734, 1.756, 1.782]}, "saddle": {"mean_distance_from_F_to_its_3_nearest_Zn_Å": [null, 2.078, 2.099, 2.119, 2.142], "mean_distance_from_an_empty_site_of_O_to_its_neighbours_less_any_that_has_left_its_site_Å": [null, 2.006, 2.024, 2.046, 2.076]}, "barrier_eV": [null, 2.419, 2.363, 2.275, 2.157]}, "uniaxial_stress_along_[1 0 0]_unless_another_is_named": {"strain_%": [-1.0, 0.0, 1.0], "stress_GPa": [-1.21, 0.0, 1.18], "volume_change_per_unit_strain": 0.26, "lowest_form": {"direction": ["[1 1 0]", null, "[1 0 0]"], "mean_distance_from_F_to_its_4_nearest_Zn_Å": [2.188, 2.19, 2.196], "mean_distance_from_an_empty_site_of_O_to_its_neighbours_Å": [1.73, 1.734, 1.738]}, "saddle": {"direction": ["[0 1 0]", null, "[1 0 0]"], "mean_distance_from_F_to_its_3_nearest_Zn_Å": [2.09, 2.099, 2.103], "mean_distance_from_an_empty_site_of_O_to_its_neighbours_less_any_that_has_left_its_site_Å": [2.016, 2.024, 2.027]}, "barrier_eV": [2.378, 2.363, 2.338]}}, "run_times": ["r²SCAN relaxation and search for lower states of the perfect supercell, in the DFT code (140 atoms): 112 s on 8 vCPUs (AMD EPYC).", "r²SCAN relaxation and search for lower states, in the DFT code (139 atoms): 105 s on 8 vCPUs (AMD EPYC).", "r²SCAN relaxations and searches for lower states under strain of the perfect supercell, in the DFT code, 5 runs (140 atoms): 156 to 310 s each on 8 vCPUs (AMD EPYC).", "r²SCAN relaxations and searches for lower states under strain, in the DFT code (139 atoms): 668 s on 8 vCPUs (AMD EPYC).", "r²SCAN saddle search and search for lower states, in the DFT code (139 atoms): 478 s on 8 vCPUs (AMD EPYC).", "r²SCAN saddle searches and searches for lower states under strain, in the DFT code (139 atoms): 1,791 s on 8 vCPUs (AMD EPYC).", "HSE06 relaxation and search for lower states of the perfect supercell, in the DFT code (140 atoms): 24 s on one H200.", "HSE06 relaxation and search for lower states, in the DFT code (139 atoms): 23 s on one H200.", "HSE06 saddle search and search for lower states, in the DFT code (139 atoms): 33 s on one H200.", "PBEsol relaxation and search for lower states of the perfect supercell, in the DFT code (140 atoms): 54 s on 8 vCPUs (AMD EPYC).", "PBEsol relaxation and search for lower states, in the DFT code (139 atoms): 67 s on 8 vCPUs (AMD EPYC).", "PBEsol saddle search and search for lower states, in the DFT code (139 atoms): 361 s on 8 vCPUs (AMD EPYC)."]}